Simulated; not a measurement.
{"material": "amorphous SiO₂/largely crystalline HfO₂ with an oxide layer of 75% Sr and 25% Ti", "family": "dipole layers between amorphous silica and largely crystalline hafnia", "design": {"dopant": "Ti", "codopant": "Sr", "share": 75}, "added_cations_1e14_per_cm2": {"Sr": 5.44, "Ti": 1.81}, "method": "Learned potentials made this structure. NEP89 quenched the two films, and PET-MAD relaxed them, and then, with every mass set to 25 u, melted the middle of the stack at 5000 K, held it at 3200 K for 4.5 ps, cooled it to 1400 K in 9 ps and then to 100 K, and relaxed it. r²SCAN at 500 eV (PAW, Γ point, dipole correction) then relaxed it for up to 12 steps, towards 0.12 eV/Å. Atoms tagged 0 stayed where the potentials put them, and those tagged 2 moved as one body. The undoped stacks' and crystalline oxides' values were calculated beforehand in the DFT code, with the same PAW files. A threshold shift is the vacuum step of a blank, which is the same stack with a layer of HfO₂, less this stack's.", "check_against_measurements": "This method missed its check: for six elements, differences between mean shifts were 0.32 V off, where 0.25 was allowed and predicting no change gives 0.44. That supports a large change's direction, and not its size. The other quantities are unchecked. Measured with Sr alone, in other stacks: the most negative of five caps of unknown dose (Kirsch et al., Applied Physics Letters, 2008), whose shifts were 0.25 to 0.6 V in size (Sivasubramani et al., VLSI Symposium 2007). Measured with Ti alone, in other stacks: about +0.25 V for 1 nm of its oxide (Maeng et al., Applied Physics Letters 96, 082905, 2010).", "limits": "There is no silicon channel, gate metal or fixed charge, and the layer was put at the interface by hand. The potentials have no explicit long-range electrostatics. PET-MAD's energies favour large dipoles more than r²SCAN's do, so it probably exaggerates differences between layers. The slab's free faces can set its gap. The melt's height is fixed by an assumed volume for each oxide, which the added thickness mostly repeats.", "note": "This is one small glass. Its step scatters from glass to glass by 0.6 to 1.2 V, depending on the layer, so only the mean of many is a prediction. A state's shares are as the DFT code divides it among the atoms, and another division would give other shares.", "zero_of_the_shifts": "The blank only adds HfO₂ to HfO₂, which should shift nothing, yet its vacuum step lies 0.26 ± 0.05 V from that of the stack with no layer, for an unknown cause. So the zero of these shifts is unsure by about that much, and those from the blank were mostly more negative than the measured ones.", "threshold_shift_of_all_cells_V": {"mean": -0.927, "standard_error": 0.08, "cells": 128, "mean_from_the_stack_with_no_layer": -0.662}, "r2SCAN": {"vacuum_step_hafnia_less_silica_eV": -1.594, "slab_gap_eV": 3.9, "highest_filled_state_shares": {"O": 0.95, "Si": 0.0, "Hf": 0.04, "Sr": 0.01, "Ti": 0.0}, "lowest_empty_state_shares": {"O": 0.24, "Si": 0.01, "Hf": 0.03, "Sr": 0.01, "Ti": 0.72}, "threshold_shift_V": 0.846, "largest_force_left_eV_per_angstrom": 0.055, "dopants": {"Sr": {"effective_coordination_number": 5.47, "oxygen_bond_angstrom": 2.529, "share_of_its_oxygens_on_Si": 0.36, "share_of_its_oxygens_on_Hf": 0.64}, "Ti": {"effective_coordination_number": 3.73, "oxygen_bond_angstrom": 1.809, "share_of_its_oxygens_on_Si": 0.25, "share_of_its_oxygens_on_Hf": 0.62}}, "Si_O_Si_bridges": 44, "oxygens_on_one_Si": 8, "O_O_bonds": 0}, "structure_from_the_learned_potentials": {"cell_angstrom": [10.5, 10.5, 29.0], "elements": "O Si Si O Si Si O O O O O O O O Si Si O Si O O Si O Si O O O O O O O O O Si Si Si Si O Si O O O O O O O O O Si Si Si O O Si O Si Si Si O O Si O Si O O O O O O O O Si O O O O Hf O Hf Hf O O Hf O O Hf O O O O O O O O O Hf O O O O Hf Hf O Hf Hf Hf O O Hf O Hf O O Hf Hf Hf O Hf O Hf Hf O Hf O O O O O O O O O O O O Hf O O Hf O O Hf Hf O O Sr Sr O O O Sr O O O Ti O O Ti O Sr Sr Sr O", "tags": "001111010100100111101010100001111000001110011111100001000101111000001001212112212111211222221112121212211222212222211212111111122121111222211212111111111111111111", "positions_angstrom": [[3.792, 8.636, 7.707], [7.759, 6.128, 5.974], [9.776, 1.174, 9.496], [5.137, 9.732, 12.387], [0.04, 8.709, 9.02], [0.851, 1.194, 12.003], [2.529, 9.743, 5.778], [4.166, 4.914, 9.868], [0.84, 8.974, 7.581], [9.619, 7.394, 8.929], [9.82, 1.981, 8.109], [0.315, 0.647, 6.089], [0.606, 1.496, 10.407], [5.934, 2.507, 5.683], [5.158, 8.145, 8.448], [9.248, 7.177, 13.41], [0.911, 8.466, 10.373], [3.217, 1.112, 9.142], [7.486, 1.905, 13.078], [5.305, 6.587, 8.066], [4.398, 3.414, 10.469], [7.894, 6.068, 7.585], [5.439, 4.668, 12.818], [7.062, 10.428, 5.637], [5.859, 2.815, 10.001], [6.581, 5.103, 5.525], [7.075, 1.338, 7.835], [5.059, 8.904, 5.4], [7.426, 7.683, 5.565], [5.109, 8.385, 10.031], [2.044, 7.844, 12.808], [6.182, 0.233, 10.18], [8.277, 5.031, 11.421], [0.003, 4.905, 6.112], [1.467, 10.311, 6.862], [2.9, 5.617, 5.907], [6.392, 8.9, 7.705], [5.436, 4.038, 5.991], [8.927, 6.329, 12.062], [4.726, 5.949, 13.407], [8.504, 1.682, 10.421], [0.161, 3.307, 5.959], [8.515, 2.015, 5.786], [9.61, 6.538, 17.666], [1.694, 2.194, 12.906], [9.022, 3.719, 12.041], [3.119, 2.506, 10.013], [0.967, 8.667, 12.002], [6.068, 1.452, 9.108], [7.073, 1.446, 6.217], [10.377, 5.223, 7.711], [4.625, 1.343, 8.415], [3.629, 8.592, 6.071], [8.638, 5.046, 9.842], [6.535, 8.962, 6.066], [9.963, 1.967, 6.489], [4.356, 5.309, 8.33], [8.555, 4.352, 15.227], [9.2, 5.596, 5.391], [8.65, 2.155, 11.983], [3.505, 10.434, 10.243], [4.95, 9.827, 10.812], [9.659, 10.075, 9.26], [1.372, 5.433, 5.439], [4.016, 4.548, 5.32], [2.956, 5.472, 7.532], [5.168, 4.098, 7.606], [2.117, 0.875, 7.936], [4.452, 3.614, 12.072], [3.246, 7.139, 5.499], [9.157, 5.873, 8.564], [10.281, 6.386, 14.343], [4.297, 7.442, 23.68], [9.229, 1.493, 18.674], [0.8, 10.256, 23.636], [5.82, 10.437, 19.513], [4.281, 8.998, 20.043], [0.799, 3.636, 22.146], [4.3, 8.888, 22.158], [7.14, 2.15, 16.161], [6.051, 5.051, 21.664], [2.478, 5.0, 19.523], [2.311, 3.614, 18.054], [6.371, 4.241, 17.735], [4.298, 3.635, 22.148], [8.77, 10.274, 15.427], [4.024, 0.981, 19.23], [6.051, 10.301, 21.674], [0.798, 5.001, 23.62], [7.796, 10.255, 23.635], [7.801, 5.002, 23.621], [2.549, 5.05, 21.665], [7.843, 3.904, 19.915], [10.129, 9.311, 17.748], [2.607, 10.193, 19.581], [7.796, 2.198, 23.676], [1.333, 6.601, 16.461], [7.796, 7.442, 23.679], [0.32, 1.737, 16.547], [6.048, 6.297, 23.251], [4.258, 8.038, 17.645], [4.297, 2.196, 23.679], [0.799, 8.889, 22.161], [0.607, 2.604, 18.392], [7.783, 2.81, 18.021], [2.549, 2.521, 21.863], [9.549, 7.775, 21.869], [7.799, 8.888, 22.159], [9.547, 10.301, 21.679], [6.189, 5.296, 19.424], [6.048, 7.774, 21.868], [2.548, 10.302, 21.676], [9.548, 6.296, 23.251], [9.547, 1.054, 23.26], [2.548, 6.297, 23.251], [0.796, 8.99, 20.048], [9.45, 5.368, 19.498], [0.799, 2.198, 23.675], [9.733, 10.305, 19.578], [6.048, 1.05, 23.257], [2.455, 9.147, 17.852], [1.004, 7.593, 18.122], [3.411, 1.693, 15.438], [4.209, 7.779, 15.723], [0.681, 3.819, 20.059], [6.709, 4.951, 11.812], [1.053, 1.002, 19.489], [9.548, 2.522, 21.865], [4.303, 10.254, 23.632], [0.752, 6.294, 19.652], [4.3, 5.001, 23.621], [7.832, 6.49, 19.697], [5.737, 6.728, 18.03], [1.13, 10.48, 14.934], [10.287, 5.287, 16.037], [9.549, 5.05, 21.663], [6.047, 2.522, 21.864], [7.797, 3.637, 22.146], [2.549, 7.776, 21.868], [4.362, 4.315, 19.927], [1.65, 2.097, 14.931], [2.548, 1.052, 23.258], [7.839, 9.535, 19.846], [0.799, 7.442, 23.68], [7.627, 9.871, 13.323], [6.164, 6.236, 15.356], [7.901, 7.585, 14.196], [9.947, 8.525, 12.706], [2.987, 6.67, 18.578], [4.489, 2.526, 17.432], [9.645, 4.012, 17.841], [1.452, 10.219, 12.189], [5.706, 9.476, 17.786], [10.301, 10.449, 16.151], [9.808, 1.186, 12.598], [5.995, 3.972, 14.224], [7.483, 3.03, 14.678], [6.494, 1.636, 18.852], [2.482, 6.116, 14.322], [7.804, 8.158, 17.783], [3.361, 9.635, 14.097], [1.18, 4.05, 15.315]]}, "structure_after_r2SCAN": {"cell_angstrom": [10.5, 10.5, 29.0], "elements": "O Si Si O Si Si O O O O O O O O Si Si O Si O O Si O Si O O O O O O O O O Si Si Si Si O Si O O O O O O O O O Si Si Si O O Si O Si Si Si O O Si O Si O O O O O O O O Si O O O O Hf O Hf Hf O O Hf O O Hf O O O O O O O O O Hf O O O O Hf Hf O Hf Hf Hf O O Hf O Hf O O Hf Hf Hf O Hf O Hf Hf O Hf O O O O O O O O O O O O Hf O O Hf O O Hf Hf O O Sr Sr O O O Sr O O O Ti O O Ti O Sr Sr Sr O", "tags": "001111010100100111101010100001111000001110011111100001000101111000001001212112212111211222221112121212211222212222211212111111122121111222211212111111111111111111", "positions_angstrom": [[3.792, 8.636, 7.707], [7.759, 6.128, 5.974], [9.786, 1.172, 9.485], [5.171, 9.775, 12.355], [0.041, 8.708, 9.005], [0.918, 1.27, 11.928], [2.529, 9.743, 5.778], [4.169, 4.918, 9.869], [0.84, 8.974, 7.581], [9.613, 7.394, 8.941], [9.82, 1.981, 8.109], [0.315, 0.647, 6.089], [0.632, 1.529, 10.339], [5.934, 2.507, 5.683], [5.158, 8.145, 8.448], [9.289, 7.274, 13.291], [0.979, 8.482, 10.305], [3.217, 1.119, 9.136], [7.537, 1.974, 13.007], [5.305, 6.587, 8.066], [4.399, 3.418, 10.466], [7.894, 6.068, 7.585], [5.481, 4.659, 12.79], [7.062, 10.428, 5.637], [5.858, 2.816, 10.0], [6.581, 5.103, 5.525], [7.075, 1.338, 7.835], [5.059, 8.904, 5.4], [7.426, 7.683, 5.565], [5.12, 8.385, 10.03], [2.121, 7.951, 12.725], [6.205, 0.23, 10.152], [8.312, 5.053, 11.394], [0.003, 4.905, 6.112], [1.467, 10.311, 6.862], [2.9, 5.617, 5.907], [6.392, 8.9, 7.705], [5.436, 4.038, 5.991], [8.856, 6.426, 11.974], [4.844, 6.002, 13.31], [8.535, 1.703, 10.419], [0.161, 3.307, 5.959], [8.515, 2.015, 5.786], [9.772, 6.736, 17.446], [1.811, 2.29, 12.751], [9.127, 3.786, 12.025], [3.123, 2.514, 10.003], [1.025, 8.744, 11.918], [6.066, 1.461, 9.102], [7.073, 1.446, 6.217], [10.377, 5.223, 7.711], [4.625, 1.343, 8.415], [3.629, 8.592, 6.071], [8.644, 5.02, 9.818], [6.535, 8.962, 6.066], [9.963, 1.967, 6.489], [4.356, 5.309, 8.33], [8.624, 4.471, 15.106], [9.2, 5.596, 5.391], [8.73, 2.225, 11.952], [3.522, 10.437, 10.226], [4.965, 9.837, 10.782], [9.657, 10.071, 9.269], [1.372, 5.433, 5.439], [4.016, 4.548, 5.32], [2.956, 5.472, 7.532], [5.168, 4.098, 7.606], [2.117, 0.875, 7.936], [4.461, 3.618, 12.071], [3.246, 7.139, 5.499], [9.157, 5.873, 8.564], [10.368, 6.45, 14.132], [4.475, 7.654, 23.431], [9.391, 1.701, 18.501], [0.978, 10.468, 23.386], [6.004, 10.637, 19.266], [4.459, 9.197, 19.787], [0.977, 3.848, 21.896], [4.478, 9.1, 21.909], [7.274, 2.22, 16.043], [6.229, 5.263, 21.414], [2.651, 5.192, 19.272], [2.48, 3.803, 17.802], [6.559, 4.463, 17.486], [4.476, 3.847, 21.898], [8.806, 10.374, 15.275], [4.195, 1.166, 18.963], [6.229, 10.513, 21.424], [0.976, 5.214, 23.371], [7.975, 10.467, 23.386], [7.979, 5.214, 23.371], [2.727, 5.262, 21.415], [8.013, 4.119, 19.682], [10.28, 9.496, 17.525], [2.78, 10.39, 19.328], [7.974, 2.41, 23.427], [1.474, 6.748, 16.227], [7.974, 7.654, 23.43], [0.369, 1.924, 16.327], [6.226, 6.51, 23.001], [4.435, 8.251, 17.444], [4.475, 2.408, 23.429], [0.977, 9.101, 21.911], [0.778, 2.8, 18.159], [7.954, 3.006, 17.83], [2.728, 2.733, 21.614], [9.727, 7.987, 21.62], [7.977, 9.101, 21.91], [9.726, 10.514, 21.43], [6.363, 5.503, 19.192], [6.226, 7.987, 21.618], [2.726, 10.514, 21.427], [9.726, 6.508, 23.001], [9.725, 1.266, 23.01], [2.726, 6.509, 23.001], [0.977, 9.186, 19.804], [9.616, 5.584, 19.271], [0.977, 2.41, 23.426], [9.905, 10.496, 19.342], [6.226, 1.262, 23.008], [2.619, 9.341, 17.599], [1.176, 7.772, 17.874], [3.498, 1.797, 15.309], [4.38, 7.932, 15.543], [0.86, 4.012, 19.812], [6.762, 4.863, 11.791], [1.23, 1.19, 19.224], [9.726, 2.735, 21.616], [4.481, 10.466, 23.383], [0.93, 6.487, 19.413], [4.478, 5.213, 23.372], [8.0, 6.699, 19.459], [5.9, 6.937, 17.828], [1.192, 10.642, 14.751], [10.41, 5.431, 15.854], [9.728, 5.262, 21.414], [6.225, 2.734, 21.615], [7.976, 3.849, 21.897], [2.727, 7.988, 21.619], [4.537, 4.521, 19.677], [1.758, 2.232, 14.77], [2.727, 1.264, 23.009], [8.01, 9.729, 19.591], [0.977, 7.654, 23.43], [7.586, 9.933, 13.205], [6.271, 6.281, 15.283], [7.998, 7.694, 14.16], [9.991, 8.604, 12.578], [3.144, 6.863, 18.328], [4.68, 2.721, 17.194], [9.81, 4.207, 17.63], [1.493, 10.292, 12.093], [5.89, 9.697, 17.53], [10.36, 10.628, 15.95], [9.906, 1.303, 12.59], [5.993, 3.979, 14.221], [7.567, 3.125, 14.576], [6.658, 1.874, 18.698], [2.592, 6.176, 14.113], [7.973, 8.375, 17.471], [3.414, 9.735, 14.037], [1.291, 4.183, 15.135]]}, "run_times": ["melt and quench of 2 cells with the learned potential PET-MAD, 64 runs (162 atoms): 2,042 to 5,028 s each on 4 vCPUs (AMD EPYC, Intel Xeon).", "r²SCAN relaxation, 128 runs (162 atoms): 118 to 1,230 s each on 16 vCPUs (AMD EPYC, Intel Xeon).", "HSE06 single point, 4 runs (162 atoms): 370 to 527 s each on 16 vCPUs (AMD EPYC)."]}